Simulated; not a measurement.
{"step": "Al(C2H5)3* + Ti(N(CH3)2)2Cl2* → Al(C2H5)3Cl* + Ti(N(CH3)2)2Cl*", "face": "Al₃Ti(110)", "about": "Part of a network of reactions for the thermal atomic layer deposition of Al3Ti on itself. The slab was cut from the crystal at rev-vdW-DF2's lattice (a = 3.833, c = 8.610 Å), and is 8.1 Å thick, with its lowest 57% of atoms held and Al outermost. In rev-vdW-DF2 it had the lowest surface energy of 23 endings of 9 low-index faces that aren't polar, each in its smallest cell, at chemical potentials midway between those of the film's equilibria with its two neighbouring solids. In rev-vdW-DF2's tests of this slab with Cl, CO and an adatom, a finer k-mesh than the energies' moved an energy of adsorption by up to 0.03 eV (1.9%), a wider cell (where the site was the same) by 0.007 eV (0.5%), and more held layers by 0.07 eV (4.5%), where the percentages are of those energies' mean size.", "method": "Plane-wave PAW DFT in our DFT code. rev-vdW-DF2 made the structures and vibrations, from starts that learned potentials proposed, and r²SCAN+rVV10, optB88-vdW and RPBE are single points on those structures. optB88-vdW is close kin to rev-vdW-DF2, so their agreement shows little, and RPBE has no dispersion, so it binds large fragments too weakly. A star marks what is adsorbed. Each fragment is alone in its cell on a clean face, where a film that grows is crowded and rough. Energies are electronic, with no zero-point energy unless they say so. The slab is Al88Ti24, with its lowest 64 atoms held, in a cell of 1.87 nm² by 30 Å, with a dipole correction. Its k-mesh is 2×2 shifted for structures and 2×2 shifted for energies, which are extrapolated from a Gaussian smearing of 0.2 eV. Each energy had a search for lower electronic states. rev-vdW-DF2's also tested for a magnet, and the other methods have spin only where it found one. Wavenumbers are with the slab held still, so by the reduced mass the stretch of a bond to one of its atoms is too low, by up to about half where that atom is much the lighter. Reactants and products are each at their lowest found, and apart, from runs that aren't among those timed here. For a metal complex that any cycle doses, a whole silane, H2, O2, O3 and N2O, that is only among the forms in which it lands from the gas. Atoms count as bonded within 1.22 times the sum of their covalent radii plus 0.1 Å, and hollows of different stacking aren't told apart.", "search": "The learned potential PET-MAD began 36 scans and 80 guesses with the bonds half made, and refined the lowest, which it also tried at 24 other places. Another learned potential climbed from 32 copies of the lowest tops. DFT tried 3 of the lowest paths, and a lower one may exist. Moves between sites and conformers are taken to be faster than the step. One calculator jumped between all these structures, which is the likely cause of any warning on its trajectory's energy.", "known_errors": ["Against 15 barriers of small molecules on Ru, Rh, Ir and NiAl, derived from measurements (three are those of functionals that match molecular beams, one of them RPBE), the mean absolute error was 0.41 eV (46% of the mean size) in rev-vdW-DF2, 0.50 (55%) in r²SCAN+rVV10, 0.35 (39%) in optB88-vdW and 0.16 (18%) in RPBE. On average rev-vdW-DF2 put the 7 from the gas 0.56 eV (77%) too low, the 5 splittings on the surface 0.29 eV (31%) too low and the 3 recombinations 0.28 eV (22%) too high. In rev-vdW-DF2, 29 differences between them of over 0.2 eV (0.87 on average) were 58% off, and 86% had the right sign. So rev-vdW-DF2 missed our pass mark (0.2 eV and 25%, with differences under 50% off and 85% right in sign). RPBE met it. Trends between faces are barely tested. No measured case had a halogen, a precursor or a large ligand, or was on Mo or a silicide.", "In all 26 whole reactions that were checked against tabulated enthalpies (of metal halides, carbonyls and RuO₄), all four methods put the way from the gaseous precursor to the film too far uphill, by a mean 1.6 to 1.9 eV a molecule (47% to 57% of the mean size). Their spread doesn't show this error, and how it's shared among the steps is unknown.", "A random 162 steps were searched again on PET-MAD alone, about three times as hard and from another seed. In rev-vdW-DF2 its top was over 0.1 eV lower (about 14% of a typical barrier) in 24, and that much higher in 11. Only 10 of the lower ones were converged saddles that lead to the products, and those were at most 0.5 eV lower.", "As a test of the program alone, VASP made r²SCAN+rVV10 single points on the same structures for 1099 steps of smaller fragments without spin. Its barriers differed from our DFT code's by a mean 0.004 eV (0.6% of their mean size), and by at most 0.03."], "outcome": "The top is a saddle that was converged on DFT's forces, with a negative curvature along its mode. DFT relaxations from its two sides gave the structures before and after it. Those could stop at 0.05 eV/Å, so either may be a shelf and no true minimum.", "rates": {"about": "By transition-state theory, at kT/h over the highest in free energy of the top and the two sides, with no tunnelling, diffusion or count of equivalent paths. Where two fragments meet, a constant is per site, and is to be multiplied by both coverages. The adsorbate's atoms vibrate harmonically on a rigid slab, with imaginary modes and those under 50 cm⁻¹ raised to that, which understates the entropy of what is loosely bound.", "°C": [200, 300, 400], "backward": {"rev-vdW-DF2_zero_point_change_to_the_top_eV": 0.04, "rev-vdW-DF2_prefactor_over_the_top_at_300_°C_per_s": "1.7e+11", "log10_rate_constant_per_s": {"rev-vdW-DF2": [-1.1, 1.1, 2.6], "r²SCAN+rVV10": [0.0, 1.9, 3.3], "optB88-vdW": [-1.2, 1.0, 2.5], "RPBE": [-6.9, -3.7, -1.5], "range": [6.9, 5.6, 4.8], "range_without_RPBE": [1.2, 0.9, 0.8]}}}, "in_rev-vdW-DF2": {"apart": {"Ti(N(CH3)2)2Cl2*": "Ti to 4 Al and 1 Ti; N to 1 Al (×2); Cl to 1 Al (×2)", "Al(C2H5)3Cl*": "C to 1 Al; Cl to 1 Al", "Ti(N(CH3)2)2Cl*": "Ti to 4 Al and 1 Ti; N to 1 Al (×2)"}, "along_the_path": {"before": {"eV_against_the_top_on_the_structures_mesh": -0.61, "parting_Ti23–Cl43_Å": 2.39, "forming_Al1–Cl43_Å": 3.81, "bonded": "Al to 2 Al; Ti to 3 Al and 1 Ti; N to 1 Al (×2); Cl to 1 Al"}, "top": {"eV_against_the_top_on_the_structures_mesh": 0.0, "parting_Ti23–Cl43_Å": 3.73, "forming_Al1–Cl43_Å": 2.52, "bonded": "Al to 2 Al; C to 1 Al; Ti to 4 Al and 1 Ti; N to 1 Al (×2); Cl to 2 Al"}, "after": {"eV_against_the_top_on_the_structures_mesh": -1.08, "parting_Ti23–Cl43_Å": 4.84, "forming_Al1–Cl43_Å": 2.44, "bonded": "Ti to 4 Al and 1 Ti; N to 1 Al (×2); Cl to 1 Al"}}, "at_the_top": {"bonds_to_the_slab_Å": {"Al1–Al(s)": [2.86, 3.02], "C9–Al(s)": [2.25], "Ti23–Al(s)": [2.87, 2.9, 3.19, 3.29], "Ti23–Ti(s)": [2.95], "N28–Al(s)": [1.99], "N37–Al(s)": [1.98], "Cl43–Al(s)": [2.38, 2.79]}, "own_bonds_Å": {"Al1–C2": 1.99, "C2–C5": 1.53, "Al1–C9": 2.23, "Al1–H10": 2.01, "C9–C12": 1.54, "Al1–C16": 2.0, "C16–C19": 1.53, "Ti23–N28": 2.12, "C24–N28": 1.48, "N28–C29": 1.48, "Ti23–N37": 2.1, "C33–N37": 1.47, "N37–C38": 1.48, "Ti23–Cl42": 2.27, "Al1–Cl43": 2.52}, "bader_charge_e": -1.68, "bader_charges_e": {"Al1": 2.14, "C2": -0.64, "C5": 0.04, "C9": -0.8, "C12": 0.01, "C16": -0.63, "C19": 0.03, "Ti23": 1.43, "C24": 0.29, "N28": -1.35, "C29": 0.29, "C33": 0.28, "N37": -1.35, "C38": 0.29, "Cl42": -0.6, "Cl43": -0.89}, "work_function_eV": {"clean": 4.31, "with_it": 4.05}, "d_band_centre_of_the_bonded_atoms_when_clean_eV": 1.23, "moment_of_the_cell_μB": 0.44, "largest_move_of_a_slab_atom_Å": 0.31, "wavenumbers_cm-1": "45i 42 46 59 60 65 70 75 78 88 95 104 115 116 123 126 139 148 156 163 172 179 182 192 201 214 226 228 235 240 246 247 258 259 260 280 283 312 318 319 367 372 430 442 482 488 490 545 556 612 623 877 883 894 901 916 944 949 977 987 1004 1009 1013 1016 1063 1066 1078 1083 1116 1120 1138 1169 1178 1184 1193 1197 1220 1227 1356 1362 1364 1376 1380 1386 1392 1401 1404 1408 1409 1414 1420 1423 1424 1429 1440 1440 1440 1443 1447 1451 1452 1454 2838 2876 2882 2886 2890 2894 2895 2898 2908 2913 2919 2921 2933 2939 2955 2956 2959 2961 2965 2972 2975 2982 2985 2990 2991 2992 2993", "structure_Å": "Al1 0.00 0.00 2.74; C2 1.38 1.10 3.64; H3 1.76 0.47 4.48; H4 2.24 1.20 2.96; C5 1.00 2.49 4.18; H6 0.76 3.18 3.36; H7 0.12 2.46 4.83; H8 1.83 2.94 4.75; C9 1.30 -1.79 2.40; H10 0.70 -1.79 3.34; H11 1.01 -2.77 1.99; C12 2.78 -1.75 2.81; H13 2.91 -1.89 3.89; H14 3.36 -2.56 2.33; H15 3.28 -0.81 2.54; C16 -1.69 -0.79 3.46; H17 -2.48 -0.60 2.71; H18 -1.95 -0.12 4.31; C19 -1.77 -2.25 3.90; H20 -1.65 -2.92 3.03; H21 -2.74 -2.50 4.36; H22 -0.98 -2.53 4.62; Ti23 -3.14 5.24 1.68; C24 -4.98 3.04 2.82; H25 -4.27 2.34 2.34; H26 -4.65 3.18 3.86; H27 -5.98 2.58 2.80; N28 -5.01 4.34 2.12; C29 -5.91 5.24 2.86; H30 -6.91 4.78 2.96; H31 -5.52 5.43 3.88; H32 -6.03 6.20 2.34; C33 -3.71 7.88 2.89; H34 -3.48 8.94 3.05; H35 -4.69 7.83 2.38; H36 -3.80 7.40 3.88; N37 -2.65 7.25 2.08; C38 -1.36 7.55 2.74; H39 -0.53 7.02 2.25; H40 -1.38 7.24 3.79; H41 -1.15 8.63 2.68; Cl42 -2.18 4.62 3.65; Cl43 -1.43 1.94 2.02; Al(s) -1.00 0.77 0.00; Al(s) 1.05 -1.03 0.30; Ti(s) -2.87 4.96 -1.24; Al(s) -0.49 5.72 -0.04; Al(s) -5.36 4.14 0.16; Al(s) -2.62 7.59 0.13; Al(s) -3.15 2.48 -0.11"}}, "notes": ["Al(C2H5)3* has no energy, as it relaxed to Al(C2H5)* + 2 C2H5*.", "Whatever has over nine atoms other than H is in a wider cell than the rest. Each energy is taken against its own cell's clean slab."], "doubts": ["Some of these results are doubtful; see the notes after them."], "notes_on_the_results": {"doubts": ["The top had the program's warning on its electronic state: unconfirmed state."]}, "run_times": ["a search for a fragment's poses with the learned potential PET-MAD (134 atoms): 2,201 s on 16 vCPUs (AMD EPYC).", "a search for a step's saddles with the learned potential PET-MAD (155 atoms): 5,042 s on 16 vCPUs (AMD EPYC).", "rev-vdW-DF2 search for a saddle and its ends in our DFT code, with the learned potential PET-MAD choosing the steps, 2 runs (155 atoms): 7,015 to 12,794 s each on 16 vCPUs (AMD EPYC, Intel Xeon).", "rev-vdW-DF2 relaxation of a slab in our DFT code (112 atoms): 39 s on 16 vCPUs (AMD EPYC).", "rev-vdW-DF2 single point on a slab in our DFT code, with a search for lower electronic states, 3 runs (112 to 155 atoms): 28 to 284 s each on 16 vCPUs (AMD EPYC).", "r²SCAN+rVV10 single point on a slab in our DFT code, with a search for lower electronic states, 2 runs (112 to 155 atoms): 76 to 3,006 s each on 16 vCPUs (AMD EPYC, Intel Xeon).", "optB88-vdW single point on a slab in our DFT code, with a search for lower electronic states, 2 runs (112 to 155 atoms): 32 to 680 s each on 16 vCPUs (AMD EPYC, Intel Xeon).", "RPBE single point on a slab in our DFT code, with a search for lower electronic states, 2 runs (112 to 155 atoms): 31 to 434 s each on 16 vCPUs (AMD EPYC, Intel Xeon).", "searches for saddles and their ends with a learned potential, and not DFT (155 atoms): 50 s on one shared H100.", "rev-vdW-DF2 force constants of an adsorbate by finite differences in our DFT code, 8 runs (155 atoms): 1,165 to 4,741 s each on 16 vCPUs (AMD EPYC, Intel Xeon)."]}